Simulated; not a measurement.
{"reaction": "[Sb(OH)₄]⁻ + C₆H₆O₂ ⇌ [Sb(C₆H₄O₂)(OH)₂]⁻ + 2 H₂O", "what": "Exchange of hydroxide, oxide or water for C₆H₆O₂, to give Sb(III) with 1 × catecholate, at a net charge of −1", "ligand": {"name": "catecholate", "as_a_neutral_molecule": "C₆H₆O₂", "SMILES_without_its_movable_protons,_and_with_its_donors_numbered": "[O-:1]c1ccccc1[O-:2]"}, "about": "An equilibrium in water at 25 °C and infinite dilution, of the sort that decides what wet etches, cleans and polishes dissolve and keep in solution. A complex here has one central atom, and is given in its lowest form found, with whatever number of bound waters that has. Ions and ligands are crossed to fill series, so many of these species would really precipitate, polymerise or react further, or form too slowly to be seen, and none of that is considered.", "series": ["Exchange of hydroxide, oxide or water for C₆H₆O₂, to give M(III) with 1 × catecholate, at a net charge of −1", "Exchange of hydroxide, oxide or water for L, with a charge of 0, to give Sb(III) with 1 × L, at a net charge of −1", "Exchange of hydroxide, oxide or water for C₆H₆O₂, to give Sb(III) with n × catecholate, at a net charge of −1", "Exchange of hydroxide, oxide or water for C₆H₆O₂, to give Sb(III) with 1 × catecholate, at a net charge of q"], "method": {"solvent": "There are two models of the water, both inside a continuum. The fuller one gives each solute 12 explicit outer waters, beyond any that are bound to its centre. The other has no outer waters. The continuum has no hydrogen bonds, and hydrates small or highly charged ions too weakly, so without outer waters a reaction that neutralises charge is often too favourable by many powers of ten.", "structures": "The learned potential OrbMol-v2, with a cheap continuum and corrections from DFT, searched the number of bound waters, the donors, the protons' places, the shape and the conformation. The lowest forms were then relaxed in B3LYP-D4 by PySCF, in C-PCM water with SMD's radii, with def2-SVP on H to F, def2-TZVP on heavier atoms (less the main groups' f functions), and diffuse functions on N, chalcogens and halogens. They were ranked by their free energy in ωB97M-V, the main method, less 8 kJ/mol for each bound water, which is our estimate of its gain from outer waters. The lowest was given outer waters, as were any close second and any likely form with one or two more bound waters, which may last only among outer ones. The lowest of those was then taken, by that method and the potential's vibrations, or by DFT's own where those were in doubt. It's used in every method. The model with no outer waters uses the form from which that cluster was begun, which needn't be its own lowest. Except under its clusters, a species is described below as it is with no outer waters.", "outer_waters": "The learned potential searched about 250 arrangements of the outer waters on that form, and B3LYP-D4 relaxed the whole of the likeliest cluster in which the solute keeps its protons and ligands. Its vibrations are from one-sided differences of DFT's forces, less the potential's estimate of their anharmonic error. A solute X has the chemical potential of X(H₂O)₁₂, less that of (H₂O)₁₂ at a twelfth of the liquid's concentration. One minimum so stands for the liquid's many arrangements. Bound waters may come off as it relaxes, which leaves more than 12 outer ones, and those further ones are subtracted at water's own chemical potential. The solute's conformation isn't searched again among the waters, so it may keep an inner hydrogen bond that they would really open. A free ligand, or an ion with only water's ligands, usually has the mean of two or three independent searches. Any CCSD(T) value with outer waters is ωB97M-V's, plus what CCSD(T) changes in the reaction without them, in which each proton is for this counted as H₃O⁺ less H₂O. There is none if a species has another form among the waters.", "free_energies": "All methods share the terms for nuclear motion: a rigid rotor with B3LYP-D4's unscaled harmonic vibrations, from differences of its forces, with Grimme's free-rotor entropy for modes under about 100 cm⁻¹. Small imaginary wavenumbers, which waters' nearly free turns often give, count as real. The terms include the spin's multiplicity and the symmetry number, which for a complex and its clusters is that of its donors on the nearest ideal polyhedron, halved if it's chiral and its ligand isn't. A linear complex has the whole molecule's, if that is larger. Other forms, conformers and orbital degeneracy aren't counted. Solutes are at 1 mol/L, and water is the pure liquid.", "energies": "Final energies are single points by PySCF, in the def2-TZVPD basis with density fitting, in SMD's continuum of water at 25 °C, with SMD18's radii for Br and I and at least 2 Å for each metal. Elements past Kr have def2's scalar-relativistic core potentials, and there is no other relativity, no spin–orbit coupling and no counterpoise correction. The second continuum is C-PCM, with 1.2 times the van der Waals radii (1.32 Å for H, and at least 2.4 Å for metals) and no surface tensions. The values in a vacuum are on the same structures. There most ions with two or more negative charges don't bind their last electrons, which only the basis holds in. CCSD(T) is a composite estimate of its basis limit in a vacuum, with ωB97M-V's solvation energy added: Hartree–Fock in quadruple zeta, MP2's correlation extrapolated from triple and quadruple zeta (both by PySCF), and Psi4's DLPNO-CCSD(T) less its local MP2 in triple zeta, with its normal cut-offs, but for a tight one on pairs and looser ones on triples. The bases are jun-cc-pV(n+d)Z for H, B to F and Al to Cl, cc-pwCVnZ for the d block, and aug-cc-pwCVnZ less its highest diffuse shell for the heavier p block, with core potentials from Cu on. The d block's outer cores and the heavier p block's d shells are correlated, and other cores are frozen. On 14 small reactions of ours, the local approximation was 0.014 eV (0.6% of their mean size) from canonical CCSD(T) on average, and at most 0.04 eV (3%), and bound every complex a little too weakly.", "water": "With outer waters, a water molecule's chemical potential is the step from (H₂O)₁₂ to (H₂O)₁₃, by the means of about 16 searches of each. Without them, it's that of one molecule in the continuum, at 55.34 mol/L.", "properties": "Charges, spins and Wiberg's bond orders are of ωB97M-V's orbitals in SMD, in intrinsic atomic orbitals that are built on the free atoms' Hartree–Fock orbitals. The frontier levels are that calculation's too, where the lowest empty one is often a diffuse state, and the dipole is about the centre of mass.", "tests": "Of 464 species that were searched again with twice the starts, 13 came out over 14 kJ/mol lower with outer waters, which is 2.5 powers of ten in a constant, and 13 as much higher. The largest fall was 25 kJ/mol. Of 925 searches of outer waters on ions that had several, 1 ended over 25 kJ/mol above their middle one, or the lower of two. Such a stray is left out, but wouldn't be noticed in a complex with a ligand, which nearly always has only one. In 189 reactions with no outer waters, ωB97M-V/def2-QZVPPD was 2.9 kJ/mol from the main method on average (4.2% of their free energies' mean size). In 189 reactions with no outer waters, ωB97M-V by Psi4 was 0.9 kJ/mol from the main method on average (1.3% of their free energies' mean size).", "runs": "The runs below include those on rival forms, whose warnings needn't apply to the forms that are used."}, "results": [{"model": "with 12 outer waters", "equation": "[Sb(OH)₄]⁻ + C₆H₆O₂ ⇌ [Sb(C₆H₄O₂)(OH)₂]⁻ + 2 H₂O", "known_error": "We found too few measured constants of this sort to check it. As a rough guide, this is the check of our binding constants. Against 553 binding constants that were measured, or follow from measured constants, ωB97M-V's values with 12 outer waters were 2.5 powers of ten off on average (50% of their mean size), with a mean error of +1.8.", "scatter": "Independent searches of one solute's outer waters scatter by about 6 kJ/mol, which here is a standard deviation of about 1.3 in the value.", "log₁₀ K of exchange": {"ωB97M-V": 8.8, "PBE0-D3(BJ)": 9.9, "r²SCAN-D4": 8.9, "CCSD(T)": 10.0}, "agreement": "The 4 methods agree in sign, and span 1.2, or 14% of ωB97M-V's value. They share the structures and the model of the water, whose errors aren't in that spread."}, {"model": "with no outer waters", "equation": "[Sb(OH)₄]⁻ + C₆H₆O₂ ⇌ [Sb(C₆H₄O₂)(OH)₂]⁻ + 2 H₂O", "known_error": "We found too few measured constants of this sort to check it. As a rough guide, this is the check of our binding constants. Against 553 binding constants that were measured, or follow from measured constants, ωB97M-V's values with no outer waters were 9.3 powers of ten off on average (185% of their mean size), with a mean error of +9.3.", "log₁₀ K of exchange": {"ωB97M-V": 9.6, "PBE0-D3(BJ)": 10.4, "r²SCAN-D4": 10.2, "LC-ωPBE-D3(BJ)": 10.3, "CCSD(T)": 10.9}, "agreement": "The 5 methods agree in sign, and span 1.3, or 14% of ωB97M-V's value. They share the structures and the model of the water, whose errors aren't in that spread.", "in_another_continuum": {"ωB97M-V in C-PCM": 10.2}}], "free_energy's_parts_kJ_per_mol": {"ωB97M-V energy in a vacuum": -66.5, "ωB97M-V SMD solvation": 22.0, "B3LYP-D4 nuclear motion, with spin and symmetry": -10.6, "total with no outer waters": -55.0, "ωB97M-V change to the model with outer waters": 5.0, "total with 12 outer waters": -50.0}, "species": [{"species": "[Sb(OH)₄]⁻", "spin": "singlet", "coordination_number": 4, "shape": "seesaw", "bonds_to_the_centre": [{"donor": "OH", "B3LYP-D4_lengths_Å": [2.046, 2.047, 2.145, 2.206], "ωB97M-V_bond_orders": [0.63, 0.63, 0.52, 0.46]}], "ωB97M-V_charges_e": {"Sb": 1.53, "OH, on average": -0.63}, "most_positive_proton": {"on": "O", "ωB97M-V_charge_e": 0.38, "B3LYP-D4_bond_length_Å": 0.971}, "ωB97M-V_levels_eV": {"highest filled": -8.727, "lowest empty": 1.057}, "ωB97M-V_dipole_D": 5.67, "ωB97M-V_SMD_solvation_energy_kJ_per_mol": -292.5, "CCSD_T1_diagnostic": 0.0166, "B3LYP-D4_zero_point_energy_kJ_per_mol": 130.6, "symmetry_number": 2, "searched": {"relaxations by the learned potential": 264, "constitutions ranked by DFT": 8, "forms that DFT began to relax": 7}, "other_forms": [{"form": "[SbO(OH)₂]⁻", "spin": "singlet", "shape": "trigonal pyramidal", "donors": {"OH": 2, "O": 1}, "free_energy_above_it_with_no_outer_waters_kJ_per_mol": {"ωB97M-V": 14.5, "PBE0-D3(BJ)": 12.0, "r²SCAN-D4": 15.4, "LC-ωPBE-D3(BJ)": 11.3}}], "its_clusters_with_outer_waters": [{"hydrogen_bonds_given_to_the_outer_waters": 3, "hydrogen_bonds_taken_from_them": 6, "ωB97M-V_charge_on_them_e": -0.43, "B3LYP-D4_bonds_to_the_centre_Å": {"OH": [2.039, 2.039, 2.157, 2.272]}, "ωB97M-V_chemical_potential_less_that_with_no_outer_waters_kJ_per_mol": -0.2}, {"hydrogen_bonds_given_to_the_outer_waters": 4, "hydrogen_bonds_taken_from_them": 6, "ωB97M-V_charge_on_them_e": -0.41, "B3LYP-D4_bonds_to_the_centre_Å": {"OH": [2.044, 2.045, 2.158, 2.257]}, "ωB97M-V_chemical_potential_less_that_with_no_outer_waters_kJ_per_mol": 1.3}, {"hydrogen_bonds_given_to_the_outer_waters": 4, "hydrogen_bonds_taken_from_them": 8, "ωB97M-V_charge_on_them_e": -0.54, "B3LYP-D4_bonds_to_the_centre_Å": {"OH": [2.044, 2.053, 2.189, 2.212]}, "ωB97M-V_chemical_potential_less_that_with_no_outer_waters_kJ_per_mol": -2.4}]}, {"species": "C₆H₆O₂", "spin": "singlet", "the_ligands'_movable_protons_are_on": {"phenolic O": 2}, "most_positive_proton": {"on": "O", "ωB97M-V_charge_e": 0.426, "B3LYP-D4_bond_length_Å": 0.97}, "ωB97M-V_most_negative_donor's_charge_e": -0.57, "ωB97M-V_levels_eV": {"highest filled": -8.312, "lowest empty": 1.026}, "ωB97M-V_dipole_D": 3.54, "ωB97M-V_SMD_solvation_energy_kJ_per_mol": -33.1, "CCSD_T1_diagnostic": 0.0114, "B3LYP-D4_zero_point_energy_kJ_per_mol": 284.4, "symmetry_number": 1, "searched": {"relaxations by the learned potential": 132, "constitutions ranked by DFT": 1, "forms that DFT began to relax": 2}, "its_clusters_with_outer_waters": [{"hydrogen_bonds_given_to_the_outer_waters": 2, "hydrogen_bonds_taken_from_them": 3, "ωB97M-V_charge_on_them_e": 0.05, "ωB97M-V_chemical_potential_less_that_with_no_outer_waters_kJ_per_mol": 5.6}, {"hydrogen_bonds_given_to_the_outer_waters": 2, "hydrogen_bonds_taken_from_them": 3, "ωB97M-V_charge_on_them_e": 0.03, "ωB97M-V_chemical_potential_less_that_with_no_outer_waters_kJ_per_mol": 10.7}, {"hydrogen_bonds_given_to_the_outer_waters": 2, "hydrogen_bonds_taken_from_them": 3, "ωB97M-V_charge_on_them_e": 0.04, "ωB97M-V_chemical_potential_less_that_with_no_outer_waters_kJ_per_mol": 4.7}]}, {"species": "[Sb(C₆H₄O₂)(OH)₂]⁻", "spin": "singlet", "coordination_number": 4, "shape": "seesaw", "opposite_each_other": ["OH and phenolic O of C₆H₄O₂"], "bonds_to_the_centre": [{"donor": "phenolic O of C₆H₄O₂", "B3LYP-D4_lengths_Å": [2.083, 2.255], "ωB97M-V_bond_orders": [0.56, 0.39]}, {"donor": "OH", "B3LYP-D4_lengths_Å": [2.043, 2.095], "ωB97M-V_bond_orders": [0.65, 0.58]}], "ωB97M-V_charges_e": {"Sb": 1.55, "C₆H₄O₂": -1.34, "OH, on average": -0.6}, "most_positive_proton": {"on": "O", "ωB97M-V_charge_e": 0.384, "B3LYP-D4_bond_length_Å": 0.972}, "ωB97M-V_levels_eV": {"highest filled": -7.45, "lowest empty": 1.049}, "ωB97M-V_dipole_D": 3.12, "ωB97M-V_SMD_solvation_energy_kJ_per_mol": -241.9, "CCSD_T1_diagnostic": 0.0155, "B3LYP-D4_zero_point_energy_kJ_per_mol": 292.4, "symmetry_number": 0.5, "searched": {"relaxations by the learned potential": 176, "constitutions ranked by DFT": 20, "forms that DFT began to relax": 9}, "B3LYP-D4_harmonic_wavenumbers_cm⁻¹": "48 76 130 180 190 198 213 238 253 291 321 424 468 483 510 540 580 607 627 749 754 758 806 850 866 875 941 983 1043 1108 1143 1222 1276 1292 1363 1474 1510 1616 1628 3165 3173 3181 3191 3766 3768", "B3LYP-D4_atoms_Å": "Sb 0.000 0.000 0.000; O 0.485 0.228 -2.013; C -0.381 0.935 -2.780; C -0.204 1.077 -4.158; C -1.133 1.810 -4.915; C -2.235 2.398 -4.287; C -2.419 2.260 -2.903; C -1.498 1.535 -2.131; O -1.595 1.375 -0.808; H 0.662 0.608 -4.632; H -0.988 1.916 -5.993; H -2.961 2.969 -4.873; H -3.277 2.718 -2.405; O 1.404 -1.552 -0.094; O -1.405 -1.454 -0.299; H 1.294 -2.108 -0.883; H -2.262 -1.026 -0.461", "its_clusters_with_outer_waters": [{"hydrogen_bonds_given_to_the_outer_waters": 2, "hydrogen_bonds_taken_from_them": 7, "ωB97M-V_charge_on_them_e": -0.42, "B3LYP-D4_bonds_to_the_centre_Å": {"phenolic O of C₆H₄O₂": [2.082, 2.299], "OH": [2.052, 2.082]}, "ωB97M-V_chemical_potential_less_that_with_no_outer_waters_kJ_per_mol": -6.5}], "the_first_cluster's_B3LYP-D4_atoms_Å": "Sb 0.000 0.000 0.000; O 1.052 0.364 -1.760; C 0.350 0.728 -2.864; C 0.944 0.815 -4.126; C 0.171 1.188 -5.237; C -1.190 1.466 -5.084; C -1.792 1.373 -3.821; C -1.031 1.009 -2.704; O -1.533 0.890 -1.464; H 2.007 0.593 -4.232; H 0.642 1.257 -6.221; H -1.792 1.756 -5.949; H -2.856 1.584 -3.689; O 1.706 -1.077 0.512; O -0.784 -1.798 -0.602; H 2.046 -1.665 -0.201; H -1.743 -1.700 -0.808; O 3.740 -0.191 -2.248; H 4.327 0.030 -1.487; H 2.840 0.124 -2.005; O 4.003 -0.738 1.897; H 3.133 -0.759 1.420; H 4.163 -1.689 2.095; O -3.455 2.347 -0.299; H -3.022 2.958 0.316; H -2.712 1.878 -0.767; O 0.374 -2.730 -2.882; H -0.084 -2.357 -2.085; H 0.398 -1.994 -3.513; O -3.408 -1.096 -1.342; H -3.959 -0.820 -0.577; H -2.844 -0.302 -1.498; O 5.466 0.301 -0.129; H 5.001 -0.118 0.645; H 6.263 -0.233 -0.263; O 4.028 -3.523 2.330; H 4.206 -3.874 1.427; H 3.044 -3.472 2.380; O 1.284 -3.048 2.352; H 0.732 -3.642 1.797; H 1.411 -2.268 1.753; O 4.466 -4.394 -0.280; H 3.837 -3.837 -0.804; H 4.190 -5.309 -0.440; O -0.359 -4.276 0.435; H -0.508 -3.379 0.040; H 0.156 -4.757 -0.231; O 2.807 -2.675 -1.569; H 1.988 -2.777 -2.110; H 3.241 -1.854 -1.907; O -4.789 0.185 0.758; H -4.432 -0.022 1.635; H -4.321 1.011 0.479"}], "run_times": ["a search by a learned potential (OrbMol-v2, with a cheap continuum), with single points by B3LYP-D4 in C-PCM water in PySCF, 3 runs (3 to 14 atoms): 18 to 140 s each on 8 vCPUs (AMD EPYC).", "relaxation of the likeliest forms by B3LYP-D4 in C-PCM water, in PySCF, 4 runs (3 to 14 atoms): 17 to 128 s each on 4 vCPUs (AMD EPYC).", "a search by a learned potential (OrbMol-v2, with a cheap continuum), with single points and forces by B3LYP-D4 in C-PCM water in PySCF, 2 runs (12 to 23 atoms): 98 to 665 s each on 8 vCPUs (AMD EPYC).", "vibrations by B3LYP-D4 in C-PCM water, in PySCF, 4 runs (3 to 14 atoms): 5 to 352 s each on 4 vCPUs (AMD EPYC).", "def2-TZVPD single points in PySCF, in four functionals in SMD water, and in ωB97M-V also in C-PCM and a vacuum, 11 runs (3 to 20 atoms): 11 to 664 s each on 4 vCPUs (AMD EPYC, Intel Xeon).", "a search for forms with more bound waters by a learned potential (OrbMol-v2, with a cheap continuum), with single points by B3LYP-D4 in C-PCM water in PySCF, 2 runs (12 to 20 atoms): 28 to 88 s each on 8 vCPUs (AMD EPYC).", "a search of outer waters by a learned potential (OrbMol-v2, with a cheap continuum), 7 runs (45 to 53 atoms): 600 to 1,340 s each on 32 vCPUs (AMD EPYC).", "relaxation with outer waters by B3LYP-D4 in C-PCM water, in PySCF, 7 runs (45 to 53 atoms): 470 to 848 s each on 16 vCPUs (AMD EPYC, Intel Xeon).", "vibrations with outer waters by B3LYP-D4 in C-PCM water, in PySCF, 11 runs (45 to 53 atoms): 1,084 to 2,336 s each on 32 vCPUs (AMD EPYC, Intel Xeon).", "def2-TZVPD single points in PySCF, in three functionals in SMD water, 6 runs (45 to 50 atoms): 596 to 996 s each on 16 vCPUs (AMD EPYC, Intel Xeon).", "relaxation of the likeliest forms by B3LYP-D4 in C-PCM water, in PySCF (23 atoms): 640 s on 8 vCPUs (AMD EPYC).", "vibrations by B3LYP-D4 in C-PCM water, in PySCF (17 atoms): 266 s on 16 vCPUs (Intel Xeon).", "def2-TZVPD single points in PySCF, in three functionals in SMD water (53 atoms): 1,006 s on 32 vCPUs (AMD EPYC)."]}